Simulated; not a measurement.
{"formula": "MnMoO4", "space_group": "C2/m", "property": "relaxed structure and ground state", "method": {"name": "optB88-vdW", "program": "VASP 6.6.1", "in_general": "The crystal is relaxed with density functional theory in VASP, a plane-wave PAW code, using optB88-vdW, a nonlocal van der Waals functional, with spin. DFT starts from a learned potential's guess (PET-MAD or PET-OMat) where that lies near the starting structure, and from the starting structure too where the guess goes far. A few collinear magnetic orders are tried wherever a moment survives, and the relaxation keeps the starting symmetry unless such an order lowers it. All this is at 0 K, for perfectly ordered crystals, without zero-point energy, spin–orbit coupling or a Hubbard U. VASP gives the energies, forces and stresses, and our own optimiser moves the atoms and the cell, with the stress corrected for the finite cutoff.", "caveats": ["This functional's exchange is a GGA's, which makes a magnetic insulator's gap far too narrow, or closes it. In our test rev-vdW-DF2 gave NiCl₂ 1.0 eV, where HSE06 gave 4.2."]}, "notes": ["This functional's exchange is a GGA's, which makes a magnetic insulator's gap far too narrow, or closes it. In our test rev-vdW-DF2 gave NiCl₂ 1.0 eV, where HSE06 gave 4.2."], "caution": "Some of these results are doubtful; see the notes after them.", "values": {"volume_Å3_per_atom": 14.12, "density_g_per_cm3": 4.21, "formation_energy_eV_per_atom": -2.05, "band_gap_eV": 1.34, "least_direct_gap_eV": 1.39, "magnetic_order": "antiferromagnetic", "net_spin_moment_μB_per_formula_unit": 0.0, "largest_atomic_spin_moment_μB": 3.92}, "structure": {"cell": {"a": 10.472, "b": 9.471, "c": 7.148, "beta": 106.98}, "sites": [["Mn", "4g", 0, 0.1843, 0], ["Mn", "4i", 0.206, 0, 0.3629], ["Mo", "4h", 0, 0.2495, 0.5], ["Mo", "4i", 0.2693, 0, 0.9053], ["O", "4i", 0.141, 0, 0.0371], ["O", "4i", 0.1974, 0, 0.6467], ["O", "8j", 0.0428, 0.1524, 0.3059], ["O", "8j", 0.1354, 0.3449, 0.0285], ["O", "8j", 0.1411, 0.3547, 0.6098]], "relaxed_in": "optB88-vdW", "starting_structure": "a measured one from the Crystallography Open Database", "before_relaxation": {"space_group": "C2/m", "cell": {"a": 10.469, "b": 9.516, "c": 7.143, "beta": 106.28}, "sites": [["Mn", "4g", 0, 0.183, 0], ["Mn", "4i", 0.2047, 0, 0.3613], ["Mo", "4h", 0, 0.2516, 0.5], ["Mo", "4i", 0.2707, 0, 0.905], ["O", "4i", 0.1413, 0, 0.0365], ["O", "4i", 0.2029, 0, 0.6534], ["O", "8j", 0.0416, 0.1545, 0.3096], ["O", "8j", 0.1355, 0.3496, 0.0302], ["O", "8j", 0.1369, 0.3548, 0.6083]]}}, "measured": ["Measured at an unlisted temperature: a = 10.469 Å, b = 9.516 Å, c = 7.143 Å and β = 106.28° (Abrahams and Reddy, Journal of Chemical Physics 43, 2533, 1965; COD 1527061). The relaxed volume is 0.7% smaller. In the measured cell, the relaxed fractional coordinates put every atom within 0.07 Å of its measured place."], "notes_on_the_results": {"notes": ["Relaxed MnMoO₄: space group C2/m, 24 atoms in the primitive cell, 14.12 Å³ per atom, 4.21 g/cm³", "Neighbours: Mn1 and Mn2 have 6 O at 2.05 to 2.25 Å [MnO₆ octahedron, angles 78 to 99°]. Mo1 and Mo2 have 4 O at 1.76 to 1.85 Å [MoO₄ tetrahedron, angles 105 to 120°]. O1 has 1 Mo at 1.85 Å and 3 Mn (1 at 2.23 and 2 at 2.25 Å). O2, O4 and O5 have 1 Mo at 1.76 to 1.78 Å and 1 Mn at 2.05 to 2.08 Å (Mo–O–Mn 154 to 165°). O3 has 1 Mo at 1.83 Å and 2 Mn at 2.12 and 2.18 Å. The shortest Mn–Mn distance is 3.34 Å and Mn–Mo 3.52 Å.", "Formation energy: −2.050 eV per atom, from antiferromagnetic γ-Mn (space group I4/mmm, not its usual form), bcc Mo (space group Im-3m) and O₂ molecules.", "Magnetism: antiferromagnetic, with no net moment. Spins are opposed in half of the Mn1–Mn2 pairs at 3.34 Å and in all of the Mn1–Mn1 pairs at 3.49 Å. The spins form alternating (110) layers, 2.7 to 4.2 Å apart. The moments within atomic spheres, whose radii are about 0.4 of each atom's shortest bond and so grow with it, are Mn1 ±3.92, Mn2 ±3.92, Mo1 ±0.04, Mo2 ±0.04 μB.", "No state is clearly lower than this one, of those found from 14 collinear starts. On the structure relaxed from parallel spins, rougher runs with fewer k-points give the states these energies in meV per Mn, by the share of pairs that are opposed: half of Mn1–Mn2 at 3.35 Å, half of Mn2–Mn2 at 5.11 Å and all at 5.24 Å, −26; half of Mn1–Mn2 at 3.35 Å, all of Mn2–Mn2 at 5.11 Å and none at 5.24 Å, −26; none of Mn1–Mn2 at 3.35 Å, all of Mn2–Mn2 at 5.11 Å and none at 5.24 Å, −25; all of Mn1–Mn2 at 3.35 Å, none of Mn2–Mn2 at 5.11 Å and all at 5.24 Å, −24; this order (half of Mn1–Mn2 at 3.35 Å, all of Mn2–Mn2 at 5.11 Å and all at 5.24 Å), −24; parallel, 0. With each relaxed and with the full k-points, this state lies 24 meV per Mn below parallel spins. The list leaves out further states, from −24 up.", "This order shifts atoms by up to 0.01 Å, which is averaged out in the structure above.", "Band gap (optB88-vdW): 1.34 eV, indirect, from a point near k = (0.26, 0.09, 0.3) to Γ. The least direct gap is 1.39 eV, at a point near k = (0.26, 0.09, 0.24). Here k is in the reciprocal axes of the conventional cell."]}, "run_times": {"this_calculation": ["The learned potential PET-OMat, first guess at the structure, which DFT may not use (24 atoms): 8 s on 4 vCPUs (AMD EPYC).", "VASP, optB88-vdW single point, 25 runs (spin-polarised): from 2.1 min (24 atoms, 18 k-points, light settings) to 44 min (48 atoms, 40 k-points) on 32 vCPUs, summing to 3.8 h.", "The learned potential PET-OMat, finite-difference Hessian to precondition DFT's relaxation, 4 runs: from 12 s (24 atoms) to 21 s (48 atoms) on 4 vCPUs (AMD EPYC), summing to 63 s.", "VASP, optB88-vdW relaxation, 4 runs (spin-polarised): from 5.5 min (24 atoms, 18 k-points, 3 steps) to 34 min (48 atoms, 8 k-points, 3 steps) on 32 vCPUs (AMD EPYC), summing to 61 min.", "VASP, optB88-vdW single point with band energies (24 atoms, 80 k-points, bands at 192 k-points, spin-polarised): 46 min on 32 vCPUs (AMD EPYC).", "Together these used 180 vCPU-hours."]}}